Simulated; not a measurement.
{"material": "amorphous Si₀.₉Hf₀.₁O₂ on Si", "family": "amorphous insulators on silicon, germanium and other cubic channels", "design": {"channel": "Si", "host": "Si", "guest": "Hf", "share": 0.1, "nitrogen": 0}, "what": "one periodic stack of amorphous Si₀.₉Hf₀.₁O₂ and Si(001), with two interfaces", "formula": "Hf4O100Si126", "method": "A stack is periodic, with two abrupt interfaces on Si(001), and has no native oxide, interlayer, hydrogen or fixed charge. The insulator has just enough extra anions to take the electrons of the faces' cut bonds. The insulator was melted and quenched between the faces by the learned potential PET-MAD, with every mass set to 25 u, under restraints that keep the channel whole, its back bonds free of anions, the anions apart and the film unpolarised. Then r²SCAN relaxed it for up to about eight steps at one k-point, with the channel's inner planes held, and lined up the two sides by the potentials at their atoms. The insulator's edges are medians over 6 cells of the glass alone, which PET-MAD quenched and r²SCAN relaxed. They are from PBE0 with 1/ε∞ of exact exchange, in one snapshot of PET-MAD's zero-point and 300 K vibrations. The channel's edges are HSE06's at r²SCAN's lattice, with the valence edge raised as spin–orbit coupling raises r²SCAN's. The code is our DFT code, but for the channel's lattice and spin–orbit shift and the glass's ε∞, which are VASP's.", "check_against_measurements": {"summary": "This method failed its check, against internal photoemission from one group on 12 channels and photoemission from seven groups on silicon. Between channels, a change in the insulator's conduction edge over the channel's valence edge was 0.68 eV off (root mean square), where 0.5 was allowed and predicting no change gives 0.70. A change of insulator was 0.69 eV off for electrons, against 0.64, and 0.87 for holes, against 0.92. Without silica, both were about twice as far off as predicting no change. Against internal photoemission, the conduction edges of insulators other than silica lay 0.5 eV too low on silicon, on average, and 0.5 eV too high on germanium. Barriers for holes were 0.7 eV too high on average, and Al₂O₃'s and HfO₂'s on silicon 0.9 to 2.3 eV too high. Nine of the alloy channels weren't compared, SiGe among them. The channel's gap, which the barrier for electrons subtracts, is unchecked, as are the density, the permittivity and the bonds.", "properties": {}}, "caveats": ["The potential feels no long-range field, and it sets where the ions near the interface end up, and so the interface's dipole. Melting eight pairs again in r²SCAN moved their mean barriers by up to 0.7 eV, and the standard errors leave that out.", "A stack has a gap if r²SCAN gives it over 0.3 eV at its one k-point. The others are averaged in, and the mean is unsound if they are the majority.", "By our own rule, a cell is partly crystallised if its cations' strongest Bragg peak is over half a perfect crystal's. Glassy ones have 0.15 to 0.4 of it, and some lie between.", "The hybrid's gaps of these glasses can miss those of real films by about 2 eV either way. Silica's is 9.9 eV against a measured 8.9 (Afanas'ev and Stesmans, 2000)."], "against_photoemission": "This very pair wasn't compared. In the check's SiO₂ on Si, the insulator's conduction edge over the channel's valence edge is 0.11 eV below the median of 3 series of measurements (whose values span 0.2 eV), and the barrier for holes is 1.13 eV above the median of 5 series of measurements (whose values span 0.5 eV). This design may miss by another amount.", "this_stack": {"electron_barrier_ev": 1.345, "hole_barrier_ev": 6.671, "r2scan_gap_at_one_k_point_ev": 0.814}, "mean_of_all_stacks": {"electron_barrier_ev": 2.596, "hole_barrier_ev": 5.419, "percent_with_a_gap": 80.0}, "partly_crystallised": false, "strongest_bragg_peak_of_the_cations": 0.249, "mean_atom_of_the_channel_faces": {"bonds_to_insulator_anions": 2.062, "bonds_to_insulator_cations": 0.0, "bonds_along_the_face": 0.0, "share_with_under_four_bonds": 0.0}, "largest_force_left_ev_angstrom": 0.111, "quench_ps": 13.8, "structure_from_learned_potential": {"lattice_angstrom": [[10.88, 0.0, 0.0], [0.0, 10.88, 0.0], [0.0, 0.0, 32.714]], "sites_fractional": [["Si", 0.9584, 0.9719, 0.4187], ["Si", 0.2712, 0.2743, 0.4147], ["Si", 0.9745, 0.4799, 0.4144], ["Si", 0.2894, 0.7802, 0.417], ["Si", 0.5183, 0.9762, 0.4148], ["Si", 0.7617, 0.2828, 0.4188], ["Si", 0.4701, 0.4867, 0.415], ["Si", 0.7716, 0.7482, 0.4411], ["Si", 0.1224, 0.3746, 0.3739], ["Si", 0.3848, 0.1213, 0.3782], ["Si", 0.1231, 0.8777, 0.3805], ["Si", 0.3727, 0.6305, 0.3719], ["Si", 0.622, 0.3834, 0.3757], ["Si", 0.8632, 0.1251, 0.3775], ["Si", 0.6413, 0.8608, 0.3718], ["Si", 0.8586, 0.6331, 0.3792], ["Si", 0.9965, 0.2448, 0.3341], ["Si", 0.2498, 0.0012, 0.3358], ["Si", 0.9994, 0.7487, 0.3365], ["Si", 0.2462, 0.5015, 0.3322], ["Si", 0.5022, 0.2493, 0.3342], ["Si", 0.7488, 0.0006, 0.3323], ["Si", 0.5037, 0.751, 0.3315], ["Si", 0.7484, 0.505, 0.3337], ["Si", 0.125, 0.125, 0.291], ["Si", 0.375, 0.375, 0.291], ["Si", 0.125, 0.625, 0.291], ["Si", 0.375, 0.875, 0.291], ["Si", 0.625, 0.125, 0.291], ["Si", 0.875, 0.375, 0.291], ["Si", 0.625, 0.625, 0.291], ["Si", 0.875, 0.875, 0.291], ["Si", 0.0, 0.0, 0.2494], ["Si", 0.25, 0.25, 0.2494], ["Si", 0.0, 0.5, 0.2494], ["Si", 0.25, 0.75, 0.2494], ["Si", 0.5, 0.0, 0.2494], ["Si", 0.75, 0.25, 0.2494], ["Si", 0.5, 0.5, 0.2494], ["Si", 0.75, 0.75, 0.2494], ["Si", 0.125, 0.375, 0.2079], ["Si", 0.375, 0.125, 0.2079], ["Si", 0.125, 0.875, 0.2079], ["Si", 0.375, 0.625, 0.2079], ["Si", 0.625, 0.375, 0.2079], ["Si", 0.875, 0.125, 0.2079], ["Si", 0.625, 0.875, 0.2079], ["Si", 0.875, 0.625, 0.2079], ["Si", 0.0, 0.25, 0.1663], ["Si", 0.25, 0.0, 0.1663], ["Si", 0.0, 0.75, 0.1663], ["Si", 0.25, 0.5, 0.1663], ["Si", 0.5, 0.25, 0.1663], ["Si", 0.75, 0.0, 0.1663], ["Si", 0.5, 0.75, 0.1663], ["Si", 0.75, 0.5, 0.1663], ["Si", 0.125, 0.125, 0.1247], ["Si", 0.375, 0.375, 0.1247], ["Si", 0.125, 0.625, 0.1247], ["Si", 0.375, 0.875, 0.1247], ["Si", 0.625, 0.125, 0.1247], ["Si", 0.875, 0.375, 0.1247], ["Si", 0.625, 0.625, 0.1247], ["Si", 0.875, 0.875, 0.1247], ["Si", 0.9935, 0.0051, 0.0832], ["Si", 0.2474, 0.2547, 0.0824], ["Si", 0.003, 0.4966, 0.0842], ["Si", 0.2541, 0.7536, 0.0835], ["Si", 0.4969, 0.9979, 0.0824], ["Si", 0.7529, 0.2456, 0.0831], ["Si", 0.5002, 0.4999, 0.0825], ["Si", 0.7491, 0.7522, 0.0831], ["Si", 0.1238, 0.3801, 0.039], ["Si", 0.3694, 0.1247, 0.042], ["Si", 0.1278, 0.8848, 0.0455], ["Si", 0.3817, 0.6343, 0.0408], ["Si", 0.6307, 0.3721, 0.0431], ["Si", 0.8705, 0.1238, 0.0375], ["Si", 0.6234, 0.8748, 0.0399], ["Si", 0.8771, 0.6212, 0.0452], ["Si", 0.0099, 0.2392, 0.9971], ["Si", 0.2172, 0.0292, 0.0009], ["Si", 0.016, 0.7417, 0.0099], ["Si", 0.2268, 0.543, 0.0037], ["Si", 0.514, 0.2352, 0.0047], ["Si", 0.7137, 0.022, 0.9971], ["Si", 0.5412, 0.7172, 0.9976], ["Si", 0.7475, 0.5067, 0.0019], ["O", 0.2533, 0.9822, 0.9553], ["O", 0.0614, 0.4843, 0.9199], ["O", 0.8957, 0.3528, 0.7236], ["O", 0.0532, 0.1379, 0.8578], ["Hf", 0.3402, 0.7963, 0.5685], ["O", 0.0084, 0.0424, 0.4595], ["O", 0.2902, 0.8028, 0.8128], ["Si", 0.9709, 0.6189, 0.4912], ["O", 0.2793, 0.0653, 0.8091], ["O", 0.7061, 0.1824, 0.8242], ["O", 0.6156, 0.583, 0.8875], ["O", 0.8365, 0.1577, 0.8935], ["Hf", 0.4672, 0.7167, 0.4796], ["O", 0.1414, 0.0116, 0.7246], ["O", 0.0259, 0.5009, 0.6791], ["Si", 0.2554, 0.3686, 0.5767], ["Si", 0.3727, 0.1532, 0.7829], ["Si", 0.993, 0.4762, 0.5756], ["O", 0.7136, 0.9654, 0.9499], ["O", 0.1305, 0.7186, 0.7581], ["O", 0.0392, 0.5443, 0.4552], ["Si", 0.7578, 0.718, 0.6943], ["Si", 0.3412, 0.0067, 0.9167], ["O", 0.4545, 0.251, 0.6399], ["O", 0.7816, 0.8601, 0.7099], ["O", 0.714, 0.0356, 0.7606], ["Si", 0.7082, 0.1962, 0.8726], ["O", 0.5057, 0.5551, 0.4574], ["Si", 0.5849, 0.4444, 0.8711], ["Si", 0.9682, 0.6577, 0.8563], ["O", 0.7863, 0.7335, 0.6456], ["Si", 0.5131, 0.5624, 0.7027], ["O", 0.5031, 0.0829, 0.789], ["Si", 0.2098, 0.6875, 0.7971], ["O", 0.9115, 0.752, 0.8223], ["O", 0.5617, 0.124, 0.5243], ["O", 0.4132, 0.6718, 0.5357], ["O", 0.8733, 0.99, 0.8362], ["O", 0.2849, 0.557, 0.7979], ["O", 0.4139, 0.8726, 0.4323], ["O", 0.639, 0.7714, 0.4627], ["Si", 0.3872, 0.2829, 0.9191], ["Si", 0.0675, 0.6192, 0.6529], ["O", 0.9016, 0.788, 0.5736], ["Hf", 0.1021, 0.8409, 0.7155], ["Si", 0.4947, 0.3863, 0.6238], ["Si", 0.9739, 0.226, 0.7325], ["O", 0.4014, 0.2987, 0.7945], ["O", 0.9552, 0.2862, 0.9547], ["O", 0.6949, 0.3437, 0.8853], ["O", 0.8959, 0.1028, 0.7165], ["Hf", 0.8978, 0.4078, 0.9104], ["O", 0.6198, 0.6683, 0.7023], ["Si", 0.9233, 0.8133, 0.9237], ["Si", 0.204, 0.4882, 0.8334], ["O", 0.1571, 0.8163, 0.5707], ["Si", 0.2124, 0.1283, 0.7062], ["O", 0.205, 0.2305, 0.4569], ["O", 0.8597, 0.8711, 0.4374], ["O", 0.8844, 0.3828, 0.5891], ["O", 0.3862, 0.637, 0.6988], ["O", 0.2631, 0.5148, 0.877], ["O", 0.4299, 0.9142, 0.5314], ["O", 0.9314, 0.3376, 0.8526], ["O", 0.9973, 0.2178, 0.7818], ["Si", 0.3464, 0.1597, 0.6236], ["Si", 0.9355, 0.0603, 0.8756], ["O", 0.2445, 0.3437, 0.5282], ["O", 0.4537, 0.2896, 0.963], ["O", 0.6898, 0.2465, 0.4618], ["O", 0.0944, 0.9121, 0.8236], ["O", 0.9681, 0.5275, 0.5312], ["Si", 0.8271, 0.9816, 0.7354], ["O", 0.6358, 0.6058, 0.0051], ["Si", 0.9596, 0.076, 0.5046], ["O", 0.2445, 0.3228, 0.9226], ["O", 0.6107, 0.0985, 0.8904], ["O", 0.9372, 0.9118, 0.7621], ["Si", 0.0264, 0.8288, 0.5471], ["O", 0.1533, 0.3533, 0.8248], ["Si", 0.6373, 0.1434, 0.7827], ["O", 0.2558, 0.8263, 0.6867], ["O", 0.4645, 0.376, 0.8898], ["O", 0.8416, 0.6071, 0.7149], ["Si", 0.648, 0.7157, 0.9093], ["Si", 0.7589, 0.4426, 0.6092], ["Si", 0.8445, 0.6886, 0.6036], ["O", 0.3724, 0.3783, 0.4275], ["O", 0.1185, 0.643, 0.9952], ["O", 0.3978, 0.7616, 0.6246], ["O", 0.2867, 0.716, 0.4618], ["O", 0.9493, 0.9561, 0.9101], ["O", 0.6007, 0.0281, 0.4539], ["Si", 0.9527, 0.8902, 0.8115], ["Si", 0.2398, 0.9368, 0.8308], ["O", 0.2814, 0.5272, 0.9574], ["Si", 0.2008, 0.2167, 0.5055], ["O", 0.2813, 0.9366, 0.8778], ["O", 0.6288, 0.3772, 0.601], ["O", 0.1013, 0.6129, 0.8304], ["O", 0.5534, 0.7279, 0.9479], ["Si", 0.2056, 0.4657, 0.9203], ["O", 0.2114, 0.6233, 0.6438], ["O", 0.1155, 0.134, 0.9912], ["O", 0.7546, 0.5803, 0.5878], ["O", 0.8075, 0.0911, 0.505], ["O", 0.369, 0.1455, 0.9019], ["O", 0.3248, 0.1621, 0.7365], ["O", 0.6177, 0.276, 0.7604], ["O", 0.7895, 0.4777, 0.9558], ["O", 0.5193, 0.4757, 0.6623], ["O", 0.5099, 0.4824, 0.7444], ["O", 0.7925, 0.7393, 0.9205], ["Si", 0.0309, 0.2618, 0.8286], ["O", 0.0191, 0.7475, 0.6709], ["O", 0.7899, 0.4503, 0.6578], ["O", 0.9933, 0.9681, 0.5365], ["O", 0.2419, 0.2395, 0.6005], ["O", 0.0187, 0.7382, 0.8945], ["O", 0.4717, 0.9567, 0.9331], ["O", 0.876, 0.3751, 0.4316], ["O", 0.4078, 0.0674, 0.5897], ["Si", 0.319, 0.7142, 0.663], ["O", 0.8356, 0.6578, 0.4763], ["Si", 0.5235, 0.3791, 0.7799], ["O", 0.039, 0.7421, 0.5071], ["O", 0.0569, 0.1864, 0.5183], ["Si", 0.8862, 0.4746, 0.6953], ["Si", 0.6079, 0.9671, 0.914], ["O", 0.1305, 0.4438, 0.5881], ["O", 0.1037, 0.2335, 0.7073], ["O", 0.6177, 0.1355, 0.9908], ["O", 0.9781, 0.6002, 0.6099], ["O", 0.5742, 0.4445, 0.8216], ["O", 0.6223, 0.846, 0.8845], ["O", 0.9576, 0.8133, 0.9712], ["Si", 0.4308, 0.0616, 0.5391], ["O", 0.3831, 0.4316, 0.5931], ["Si", 0.6664, 0.1196, 0.487], ["O", 0.3068, 0.1172, 0.5185], ["O", 0.8768, 0.5556, 0.8702], ["O", 0.2747, 0.0993, 0.6619]]}, "structure_after_r2scan": {"lattice_angstrom": [[10.88, 0.0, 0.0], [0.0, 10.88, 0.0], [0.0, 0.0, 32.714]], "sites_fractional": [["Si", 0.9606, 0.967, 0.4163], ["Si", 0.2746, 0.268, 0.4121], ["Si", 0.9796, 0.4713, 0.4126], ["Si", 0.2909, 0.7746, 0.4156], ["Si", 0.5188, 0.9712, 0.4126], ["Si", 0.7654, 0.277, 0.4166], ["Si", 0.4728, 0.4799, 0.4123], ["Si", 0.7713, 0.7429, 0.4332], ["Si", 0.1261, 0.3688, 0.3726], ["Si", 0.387, 0.1162, 0.3773], ["Si", 0.1255, 0.8745, 0.3794], ["Si", 0.3757, 0.6279, 0.3706], ["Si", 0.6252, 0.3786, 0.3741], ["Si", 0.8641, 0.1197, 0.376], ["Si", 0.6461, 0.855, 0.3722], ["Si", 0.8662, 0.6228, 0.3782], ["Si", 0.9958, 0.2432, 0.3332], ["Si", 0.2501, 0.9998, 0.3348], ["Si", 0.9992, 0.7464, 0.3356], ["Si", 0.2467, 0.5003, 0.3316], ["Si", 0.5017, 0.2475, 0.3333], ["Si", 0.746, 0.9979, 0.3315], ["Si", 0.5046, 0.7521, 0.331], ["Si", 0.7493, 0.5033, 0.3327], ["Si", 0.125, 0.125, 0.291], ["Si", 0.375, 0.375, 0.291], ["Si", 0.125, 0.625, 0.291], ["Si", 0.375, 0.875, 0.291], ["Si", 0.625, 0.125, 0.291], ["Si", 0.875, 0.375, 0.291], ["Si", 0.625, 0.625, 0.291], ["Si", 0.875, 0.875, 0.291], ["Si", 0.0, 0.0, 0.2494], ["Si", 0.25, 0.25, 0.2494], ["Si", 0.0, 0.5, 0.2494], ["Si", 0.25, 0.75, 0.2494], ["Si", 0.5, 0.0, 0.2494], ["Si", 0.75, 0.25, 0.2494], ["Si", 0.5, 0.5, 0.2494], ["Si", 0.75, 0.75, 0.2494], ["Si", 0.125, 0.375, 0.2079], ["Si", 0.375, 0.125, 0.2079], ["Si", 0.125, 0.875, 0.2079], ["Si", 0.375, 0.625, 0.2079], ["Si", 0.625, 0.375, 0.2079], ["Si", 0.875, 0.125, 0.2079], ["Si", 0.625, 0.875, 0.2079], ["Si", 0.875, 0.625, 0.2079], ["Si", 0.0, 0.25, 0.1663], ["Si", 0.25, 0.0, 0.1663], ["Si", 0.0, 0.75, 0.1663], ["Si", 0.25, 0.5, 0.1663], ["Si", 0.5, 0.25, 0.1663], ["Si", 0.75, 0.0, 0.1663], ["Si", 0.5, 0.75, 0.1663], ["Si", 0.75, 0.5, 0.1663], ["Si", 0.125, 0.125, 0.1247], ["Si", 0.375, 0.375, 0.1247], ["Si", 0.125, 0.625, 0.1247], ["Si", 0.375, 0.875, 0.1247], ["Si", 0.625, 0.125, 0.1247], ["Si", 0.875, 0.375, 0.1247], ["Si", 0.625, 0.625, 0.1247], ["Si", 0.875, 0.875, 0.1247], ["Si", 0.9943, 0.0045, 0.0827], ["Si", 0.2478, 0.2534, 0.0819], ["Si", 0.0031, 0.4964, 0.0839], ["Si", 0.2543, 0.7534, 0.0832], ["Si", 0.4971, 0.9973, 0.0821], ["Si", 0.7521, 0.2453, 0.0825], ["Si", 0.5014, 0.4994, 0.0823], ["Si", 0.7494, 0.7511, 0.083], ["Si", 0.1236, 0.3788, 0.0383], ["Si", 0.3697, 0.1231, 0.0408], ["Si", 0.1272, 0.8831, 0.0443], ["Si", 0.3819, 0.6327, 0.0402], ["Si", 0.6297, 0.3712, 0.0419], ["Si", 0.871, 0.1235, 0.0366], ["Si", 0.6231, 0.8729, 0.0393], ["Si", 0.8769, 0.6204, 0.0447], ["Si", 0.0111, 0.238, 0.9963], ["Si", 0.2162, 0.028, 0.9999], ["Si", 0.0166, 0.7381, 0.009], ["Si", 0.2263, 0.5413, 0.0034], ["Si", 0.515, 0.2328, 0.0033], ["Si", 0.7135, 0.0211, 0.9972], ["Si", 0.5414, 0.7148, 0.9972], ["Si", 0.7498, 0.5049, 0.0011], ["O", 0.2488, 0.9788, 0.9535], ["O", 0.0638, 0.4833, 0.9164], ["O", 0.8995, 0.3476, 0.7212], ["O", 0.0552, 0.132, 0.856], ["Hf", 0.3439, 0.7847, 0.5646], ["O", 0.0097, 0.0374, 0.4576], ["O", 0.2966, 0.796, 0.8114], ["Si", 0.9682, 0.6174, 0.4869], ["O", 0.2868, 0.0571, 0.8068], ["O", 0.7022, 0.1763, 0.8241], ["O", 0.6128, 0.5804, 0.8858], ["O", 0.8374, 0.1518, 0.8917], ["Hf", 0.4734, 0.7047, 0.4753], ["O", 0.1454, 0.0056, 0.7212], ["O", 0.0291, 0.4938, 0.676], ["Si", 0.26, 0.3672, 0.5733], ["Si", 0.3784, 0.1464, 0.7806], ["Si", 0.9968, 0.4756, 0.5718], ["O", 0.7154, 0.9613, 0.9496], ["O", 0.1417, 0.7113, 0.7559], ["O", 0.0426, 0.5373, 0.4536], ["Si", 0.764, 0.7141, 0.6922], ["Si", 0.3412, 0.0033, 0.9163], ["O", 0.4568, 0.2536, 0.639], ["O", 0.7868, 0.856, 0.7086], ["O", 0.725, 0.032, 0.7604], ["Si", 0.7077, 0.192, 0.8726], ["O", 0.5125, 0.5425, 0.4554], ["Si", 0.5858, 0.4406, 0.8698], ["Si", 0.9687, 0.6528, 0.8541], ["O", 0.7938, 0.7317, 0.6437], ["Si", 0.5193, 0.5584, 0.7004], ["O", 0.5086, 0.0749, 0.7839], ["Si", 0.2159, 0.6805, 0.7962], ["O", 0.918, 0.7467, 0.8187], ["O", 0.5635, 0.1201, 0.5221], ["O", 0.423, 0.6639, 0.5329], ["O", 0.8786, 0.9852, 0.8338], ["O", 0.2885, 0.5492, 0.797], ["O", 0.4153, 0.8667, 0.4309], ["O", 0.6408, 0.7619, 0.4585], ["Si", 0.3875, 0.2782, 0.9175], ["Si", 0.0718, 0.6133, 0.6508], ["O", 0.9047, 0.7845, 0.571], ["Hf", 0.1105, 0.8336, 0.7137], ["Si", 0.4996, 0.3856, 0.621], ["Si", 0.9778, 0.2218, 0.7311], ["O", 0.4093, 0.2914, 0.7919], ["O", 0.9596, 0.2832, 0.9524], ["O", 0.6957, 0.3403, 0.8842], ["O", 0.9011, 0.0984, 0.7146], ["Hf", 0.9003, 0.4046, 0.91], ["O", 0.6258, 0.6646, 0.6998], ["Si", 0.9218, 0.8078, 0.9223], ["Si", 0.2068, 0.483, 0.8331], ["O", 0.1593, 0.8047, 0.5668], ["Si", 0.2156, 0.1243, 0.7042], ["O", 0.2085, 0.2236, 0.4545], ["O", 0.8641, 0.8654, 0.4346], ["O", 0.8895, 0.3813, 0.5863], ["O", 0.3922, 0.6327, 0.6966], ["O", 0.2669, 0.5126, 0.8761], ["O", 0.4319, 0.9116, 0.5327], ["O", 0.9313, 0.3314, 0.8512], ["O", 0.0005, 0.2145, 0.7803], ["Si", 0.3495, 0.1625, 0.622], ["Si", 0.9369, 0.0553, 0.8742], ["O", 0.2505, 0.3374, 0.5254], ["O", 0.4553, 0.2867, 0.9609], ["O", 0.6913, 0.2408, 0.4595], ["O", 0.1017, 0.9069, 0.8214], ["O", 0.9653, 0.5312, 0.5289], ["Si", 0.8348, 0.9768, 0.7341], ["O", 0.639, 0.6043, 0.0002], ["Si", 0.9615, 0.072, 0.5024], ["O", 0.2452, 0.3201, 0.9201], ["O", 0.6101, 0.0961, 0.8907], ["O", 0.9455, 0.9071, 0.7602], ["Si", 0.0287, 0.8243, 0.5434], ["O", 0.1552, 0.3487, 0.8236], ["Si", 0.6428, 0.1377, 0.7813], ["O", 0.2616, 0.8207, 0.6838], ["O", 0.4652, 0.3682, 0.8866], ["O", 0.847, 0.6017, 0.7123], ["Si", 0.6441, 0.7139, 0.9086], ["Si", 0.7637, 0.4393, 0.6065], ["Si", 0.8495, 0.6859, 0.6013], ["O", 0.3736, 0.3735, 0.4252], ["O", 0.1186, 0.6407, 0.9925], ["O", 0.4015, 0.7519, 0.6213], ["O", 0.2904, 0.7075, 0.4601], ["O", 0.9494, 0.9502, 0.9081], ["O", 0.6009, 0.0217, 0.4525], ["Si", 0.9599, 0.8856, 0.8098], ["Si", 0.247, 0.93, 0.8298], ["O", 0.2822, 0.5228, 0.9568], ["Si", 0.2034, 0.2107, 0.5029], ["O", 0.2886, 0.9304, 0.8765], ["O", 0.6337, 0.3733, 0.5984], ["O", 0.1047, 0.6083, 0.8288], ["O", 0.5481, 0.7273, 0.9466], ["Si", 0.2078, 0.4633, 0.9195], ["O", 0.2158, 0.6151, 0.6424], ["O", 0.117, 0.134, 0.9886], ["O", 0.7577, 0.5782, 0.5865], ["O", 0.8093, 0.0861, 0.5032], ["O", 0.3672, 0.1411, 0.9], ["O", 0.3267, 0.1582, 0.7347], ["O", 0.6261, 0.2707, 0.7588], ["O", 0.794, 0.4756, 0.9547], ["O", 0.5256, 0.4766, 0.659], ["O", 0.5178, 0.4756, 0.7417], ["O", 0.7907, 0.7346, 0.9177], ["Si", 0.0324, 0.2573, 0.8278], ["O", 0.0254, 0.7412, 0.6697], ["O", 0.7938, 0.4446, 0.6554], ["O", 0.9983, 0.9655, 0.5348], ["O", 0.244, 0.2424, 0.5995], ["O", 0.0169, 0.7349, 0.8919], ["O", 0.4713, 0.9563, 0.9337], ["O", 0.88, 0.3677, 0.4301], ["O", 0.4139, 0.0745, 0.5883], ["Si", 0.3245, 0.7076, 0.6603], ["O", 0.8348, 0.6528, 0.4712], ["Si", 0.5311, 0.3738, 0.7781], ["O", 0.0362, 0.7418, 0.5027], ["O", 0.0594, 0.1829, 0.5161], ["Si", 0.8899, 0.4687, 0.6927], ["Si", 0.6077, 0.9646, 0.9148], ["O", 0.1361, 0.4465, 0.5831], ["O", 0.107, 0.2291, 0.7057], ["O", 0.6184, 0.1342, 0.9878], ["O", 0.9827, 0.5975, 0.6079], ["O", 0.5784, 0.4403, 0.8198], ["O", 0.6195, 0.8453, 0.884], ["O", 0.9568, 0.8057, 0.9693], ["Si", 0.4334, 0.0596, 0.538], ["O", 0.3887, 0.4294, 0.5898], ["Si", 0.6681, 0.1141, 0.4845], ["O", 0.3077, 0.1105, 0.5171], ["O", 0.8776, 0.5495, 0.8666], ["O", 0.2784, 0.0989, 0.6599]]}, "definitions": "The barrier for holes is the channel's valence edge less the insulator's, and that for electrons is the insulator's conduction edge less the channel's. By our own rule, the glass's valence edge passes over one filled level for every 20 anions, which in oxides usually puts it 0.2 to 0.7 eV under the highest, and with nitrogen can put it further. Its conduction edge passes over up to as many empty levels that are spread over fewer than ten atoms.", "run_times": ["r²SCAN and HSE06 on the channel's crystal in our DFT code (8 atoms): 26 s on 16 vCPUs (Intel Xeon).", "melt, quench and vibrations of the glass with PET-MAD, 6 runs (114 atoms): 2,569 to 2,647 s each on 4 vCPUs (AMD EPYC).", "r²SCAN relaxation of the glass in our DFT code, 6 runs (114 atoms): 123 to 323 s each on 16 vCPUs (AMD EPYC, Intel Xeon).", "levels of the glass in our DFT code, once with HSE06 and twice with dielectric-dependent PBE0, 6 runs (114 atoms): 223 to 369 s each on 16 vCPUs (AMD EPYC, Intel Xeon).", "melt and quench of the insulator on the channel with PET-MAD, 10 runs (230 atoms): 730 to 1,967 s each on 16 vCPUs (AMD EPYC, Intel Xeon).", "r²SCAN relaxation of the stack in our DFT code, 10 runs (230 atoms): 109 to 243 s each on 16 vCPUs (AMD EPYC, Intel Xeon)."]}